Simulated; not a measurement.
{"formula": "Fe4Al13", "space_group": "C2/m", "property": "relaxed structure and ground state", "method": {"name": "r²SCAN", "program": "VASP 6.6.1", "in_general": "The crystal is relaxed with density functional theory in VASP, a plane-wave PAW code, using r²SCAN, a meta-GGA functional, with spin. DFT starts from a learned potential's guess (PET-MAD or PET-OMat) where that lies near the starting structure, and from the starting structure too where the guess goes far. A few collinear magnetic orders are tried wherever a moment survives, and the relaxation keeps the starting symmetry unless such an order lowers it. All this is at 0 K, for perfectly ordered crystals, without zero-point energy, spin–orbit coupling, a Hubbard U or long-range dispersion forces. VASP gives the energies, forces and stresses, and our own optimiser moves the atoms and the cell, with the stress corrected for the finite cutoff.", "caveats": ["In our tests r²SCAN made most magnetic metals' net moments too large, a few by over half. A weak moment can be several times too large, and even a large one may not be real.", "r²SCAN puts the magnetic metals Cr, Fe and Co too low in energy beside many of their compounds, so one that has been made can seem unstable, most of all where that element is among its competing phases. In our tests, the formation energies of CoSb, Co₂P, Zr₂Co, HfCo₂, FeGe, FeSi and Cr₃Si lay about 0.1 to 0.2 eV per atom above measured ones, but those of Pt's alloys with Cr or Fe (CrPt₃, FePt, FePt₃ and Fe₃Pt) lay about as far below."]}, "notes": ["r²SCAN puts the magnetic metals Cr, Fe and Co too low in energy beside many of their compounds, so one that has been made can seem unstable, most of all where that element is among its competing phases. In our tests, the formation energies of CoSb, Co₂P, Zr₂Co, HfCo₂, FeGe, FeSi and Cr₃Si lay about 0.1 to 0.2 eV per atom above measured ones, but those of Pt's alloys with Cr or Fe (CrPt₃, FePt, FePt₃ and Fe₃Pt) lay about as far below.", "In our tests r²SCAN made most magnetic metals' net moments too large, a few by over half. A weak moment can be several times too large, and even a large one may not be real."], "values": {"volume_Å3_per_atom": 14.07, "density_g_per_cm3": 3.99, "formation_energy_eV_per_atom": -0.222, "cohesive_energy_eV_per_atom": 4.07, "band_gap_eV": 0.0, "magnetic_order": "ferromagnetic", "net_spin_moment_μB_per_formula_unit": 1.12, "largest_atomic_spin_moment_μB": 1.0}, "structure": {"cell": {"a": 15.308, "b": 7.995, "c": 12.31, "beta": 107.77}, "sites": [["Fe", "4i", 0.0966, 0, 0.5145], ["Fe", "4i", 0.098, 0, 0.8764], ["Fe", "4i", 0.4091, 0, 0.512], ["Fe", "4i", 0.4152, 0, 0.118], ["Fe", "8j", 0.1805, 0.2943, 0.2232], ["Al", "2a", 0, 0, 0], ["Al", "4h", 0, 0.2512, 0.5], ["Al", "4i", 0.0207, 0, 0.671], ["Al", "4i", 0.1742, 0, 0.2185], ["Al", "4i", 0.1944, 0, 0.7286], ["Al", "4i", 0.2599, 0, 0.5442], ["Al", "4i", 0.263, 0, 0.9635], ["Al", "4i", 0.4149, 0, 0.7135], ["Al", "4i", 0.4259, 0, 0.9201], ["Al", "4i", 0.4339, 0, 0.3266], ["Al", "8j", 0.0071, 0.2343, 0.1689], ["Al", "8j", 0.1317, 0.2135, 0.3907], ["Al", "8j", 0.1376, 0.2187, 0.0224], ["Al", "8j", 0.1779, 0.2793, 0.8352], ["Al", "8j", 0.1855, 0.2828, 0.6112]], "relaxed_in": "r²SCAN", "starting_structure": "a calculated one from the Materials Project", "before_relaxation": {"space_group": "C2/m", "cell": {"a": 15.302, "b": 7.987, "c": 12.301, "beta": 107.75}, "sites": [["Fe", "4i", 0.0967, 0, 0.5145], ["Fe", "4i", 0.0979, 0, 0.8763], ["Fe", "4i", 0.4092, 0, 0.5121], ["Fe", "4i", 0.4154, 0, 0.118], ["Fe", "8j", 0.1806, 0.2944, 0.2231], ["Al", "2a", 0, 0, 0], ["Al", "4h", 0, 0.251, 0.5], ["Al", "4i", 0.0206, 0, 0.6709], ["Al", "4i", 0.1748, 0, 0.2184], ["Al", "4i", 0.1942, 0, 0.7283], ["Al", "4i", 0.2599, 0, 0.544], ["Al", "4i", 0.263, 0, 0.9627], ["Al", "4i", 0.4147, 0, 0.7135], ["Al", "4i", 0.426, 0, 0.9202], ["Al", "4i", 0.434, 0, 0.3266], ["Al", "8j", 0.0072, 0.2342, 0.1689], ["Al", "8j", 0.1318, 0.2133, 0.3906], ["Al", "8j", 0.1376, 0.2186, 0.0223], ["Al", "8j", 0.1778, 0.2797, 0.8352], ["Al", "8j", 0.1853, 0.2827, 0.6111]]}}, "notes_on_the_results": {"notes": ["Relaxed Fe₄Al₁₃: space group C2/m, 51 atoms in the primitive cell, 14.07 Å³ per atom, 3.99 g/cm³", "Neighbours: Fe1 and Fe3 have 10 Al at 2.41 to 2.74 Å and 1 Fe at 2.87 to 2.89 Å. Fe2 has 10 Al at 2.42 to 2.67 Å. Fe4 has 11 Al at 2.44 to 2.80 Å. Fe5 has 9 Al at 2.35 to 2.59 Å. Al1 has 2 Fe at 2.44 Å (180° apart) and 10 Al (4 at 2.69, 4 at 2.78 and 2 at 3.16 Å) [distorted cuboctahedron]. Al2 has 4 Fe (2 at 2.46 and 2 at 2.47 Å) and 8 Al (4 at 2.76, 2 at 2.86 and 2 at 2.87 Å). Al3 has 3 Fe (2 at 2.44 and 1 at 2.54 Å) and 7 Al at 2.53 to 2.86 Å. Al4 has 2 Fe at 2.35 Å (175° apart) and 11 Al at 2.89 to 3.16 Å. Al5 has 4 Fe (2 at 2.46, 1 at 2.60 and 1 at 2.67 Å) and 7 Al at 2.53 to 2.76 Å. Al6 and Al7 have 2 Fe at 2.41 to 2.52 Å and 10 Al at 2.64 to 2.95 Å. Al8 has 4 Fe (1 at 2.45, 2 at 2.48 and 1 at 2.79 Å) and 7 Al at 2.50 to 2.64 Å. Al9 has 4 Fe (1 at 2.49, 2 at 2.59 and 1 at 2.61 Å) and 7 Al at 2.50 to 2.73 Å. Al10 has 3 Fe (1 at 2.42, 1 at 2.50 and 1 at 2.61 Å) and 7 Al at 2.51 to 2.87 Å. Al11 has 3 Fe (1 at 2.42, 1 at 2.52 and 1 at 2.58 Å) and 9 Al at 2.64 to 3.08 Å. Al12, Al14 and Al15 have 3 Fe at 2.44 to 2.74 Å and 9 Al at 2.61 to 3.10 Å. Al13 has 3 Fe (1 at 2.43, 1 at 2.45 and 1 at 2.80 Å) and 9 Al at 2.61 to 3.07 Å.", "Formation energy: −0.222 eV per atom, from ferromagnetic bcc Fe (space group Im-3m) and fcc Al (space group Fm-3m).", "Magnetism: undecided, since a doubled cell would be over our limit of 80 atoms, and so no order that alternates from cell to cell was tried. The results here are for the lowest order that was found without doubling the cell, which is ferromagnetic, with a net moment of 1.12 μB per formula unit (μ₀M = 0.054 T). The moments within atomic spheres, whose radii are about 0.4 of each atom's shortest bond and so grow with it, are Fe1 1.00, Fe2 0.08, Fe3 0.94, Fe4 0.39, Fe5 −0.10, Al2 −0.04, Al6 −0.03 μB.", "No state is clearly lower than this one, of those found from 13 collinear starts. On the structure relaxed from parallel spins, rougher runs with fewer k-points give the states these energies in meV per magnetic atom, by the share of Fe1–Fe1 pairs that are opposed: parallel, 0; parallel (1.0 μB on only 2/5 of the Fe), +1.3; all at 2.87 Å (0.6 to 1.0 μB on Fe), +23; no moments, +35. With each relaxed and with the full k-points, the best other state lies 17.2 meV per magnetic atom higher. The atoms that count as magnetic here are 1/3 of the Fe.", "Band gap (r²SCAN): none, so it is a metal. The density of states at the Fermi level, averaged over about 0.1 eV, is 0.21 per eV per atom. Its spin polarisation is 3%, in favour of the majority spin."]}, "run_times": {"this_calculation": ["The learned potential PET-OMat, first guess at the structure, which DFT may not use (51 atoms): 12 s on 4 vCPUs (AMD EPYC).", "VASP, r²SCAN single point, 14 runs (51 atoms, light settings): from 25 min (48 k-points) to 4.6 h (48 k-points, spin-polarised) on 16 vCPUs, summing to 32 h.", "VASP, r²SCAN single point, 3 runs (51 atoms, 72 k-points, spin-polarised): 78 min to 3.6 h each on 32 vCPUs (AMD EPYC), summing to 6.3 h.", "The learned potential PET-OMat, finite-difference Hessian to precondition DFT's relaxation, 5 runs (51 atoms): 16 to 26 s each on 4 vCPUs (AMD EPYC), summing to 1.8 min.", "VASP, r²SCAN relaxation, unconverged, 2 runs (51 atoms, 30 k-points, spin-polarised, 26 steps): 5.9 to 7.4 h each on 32 vCPUs (AMD EPYC).", "VASP, r²SCAN relaxation, 3 runs (51 atoms, 30 k-points, spin-polarised): from 2.3 h (3 steps) to 8.4 h (16 steps) on 32 vCPUs, summing to 18 h.", "VASP, r²SCAN single point with band energies (51 atoms, 72 k-points, bands at 77 k-points, spin-polarised): 2.7 h on 32 vCPUs (AMD EPYC).", "Together these used 1818 vCPU-hours."]}}